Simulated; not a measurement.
{"formula": "C9H5N3", "space_group": "P2_1/c", "property": "point defect", "of": {"defect": "Si on N's site", "site": ["N", "4e", 0.3819, 0.0381, 0.6582]}, "method": {"name": "r²SCAN+rVV10 supercell at one k-point, searched from several starting structures in PBEsol, corrected for its size, and set against HSE06's band edges", "program": "VASP 6.6.1, with our DFT code for the band edges and the permittivity, and pydefect 0.10.1 for the correction", "known_error": "Twenty-four acceptors' levels were 0.26 eV from measured ones on average, and mostly too deep; formation energies were 0.5 eV off for Schottky and Frenkel pairs, nearly all in halides, and a like calculation of neutral oxygen vacancies was 0.8 eV off."}, "notes": ["Charges from +3 to −1 were calculated, in a supercell of 204 atoms whose images lie 10.8 Å apart. There, at one mean-value k-point, away from Γ, VASP relaxed 20 defect structures with PBEsol, and then, with r²SCAN+rVV10, the best at each charge that the defect held. A relaxation stops, often at its first step in the second functional, once it is predicted to gain under 4 meV more in the first or 8 meV in the second, and that gain is counted. One that runs out of steps may have up to 50 meV left. The size correction (after Kumagai and Oba) uses a static permittivity of 2.7 to 4.3 by axis. Of three sites it is on the one that is lowest at a charge of −1, by 0.27 and 0.96 eV in PBEsol. Its other charges were started only there, and on another site its levels may differ.", "The remaining notes are on the crystal's structure and ground state.", "In a crystal of molecules, the gap in r²SCAN+rVV10 was typically 35 to 45% narrower than by G₀W₀ in our tests."], "caution": "Some of these results are doubtful; see the notes after them.", "structure": {"cell": {"a": 3.74, "b": 18.731, "c": 10.029, "beta": 92.03}, "sites": [["C", "4e", 0.0531, 0.1709, 0.4206], ["C", "4e", 0.1231, 0.1057, 0.4776], ["C", "4e", 0.1654, 0.2346, 0.4849], ["C", "4e", 0.3147, 0.1023, 0.6015], ["C", "4e", 0.3136, 0.6026, 0.6631], ["C", "4e", 0.3532, 0.233, 0.6048], ["C", "4e", 0.3509, 0.028, 0.1642], ["C", "4e", 0.4341, 0.167, 0.6653], ["C", "4e", 0.4354, 0.5389, 0.7265], ["H", "4e", 0.0303, 0.0564, 0.4315], ["H", "4e", 0.0947, 0.6743, 0.1741], ["H", "4e", 0.0989, 0.215, 0.9379], ["H", "4e", 0.1634, 0.6002, 0.5685], ["H", "4e", 0.4412, 0.2183, 0.1543], ["N", "4e", 0.2703, 0.0805, 0.1102], ["N", "4e", 0.3769, 0.6653, 0.7168], ["N", "4e", 0.3819, 0.0381, 0.6582]], "relaxed_in": "r²SCAN+rVV10", "starting_structure": "a measured one from the Crystallography Open Database"}, "values": {"host_band_gap_eV": 3.13, "stable_charges": [1, 0], "transition_levels": [{"charges": "+1/0", "above_valence_band_eV": 0.77, "below_conduction_band_eV": 2.36}], "formation_energy_with_fermi_level_at_valence_band_top_eV": {"+2": 4.36, "+1": 3.79, "0": 4.56, "-1": 7.76}, "formation_energy_with_fermi_level_in_mid_gap_eV": 4.56, "growth_for_these_energies": {"chemical_potentials_from_elements_at_0_K_eV": {"Si": -3.0, "N": -0.14}, "in_equilibrium_with": ["the phases into which the crystal would decompose, in its place", "elemental C", "solid NH₃ from the Materials Project", "solid C₃H₆N₆", "solid Si₂N₃H from Alexandria"]}, "unpaired_electrons": {"+1": 0, "0": 1}}, "ground_state": {"method": "r²SCAN+rVV10", "program": "our DFT code", "energy_above_hull_meV_per_atom": 285, "magnetic_order": "none"}, "notes_on_the_results": {"notes": ["Aligned by the mean electrostatic potential, HSE06's valence-band top lies 0.29 eV below r²SCAN+rVV10's, and its conduction-band bottom 0.39 eV above r²SCAN+rVV10's, whose gap is 2.45 eV with the supercell's settings. Unless it is said below, a deep level stays put while those edges move, so its depth changes by that edge's shift.", "No negative state was found to be stable in the gap (though the crossing (0/−1) lies only 0.08 eV inside the conduction band).", "At a charge of 0, with one unpaired electron and 53% of the atoms' spin on three N and one C, it has 1 N at 1.75 Å and 2 C at 1.78 Å, where N had 2 C at 1.32 to 1.35 Å, and lies 1.2 Å off the site, and 2 H atoms have moved 0.8 to 1.1 Å away from the defect's site. At a charge of +1, it has 2 C at 1.80 Å and 1 N at 1.85 Å, where N had 2 C at 1.32 to 1.35 Å, and lies 1.5 Å off the site, and 3 H atoms have moved 0.9 to 1.1 Å away from the defect's site.", "At a charge of −1 it or the atoms near it can rearrange, but the best such structure that was found misses being stable by 0.08 eV where it comes nearest: it has 2 C at 1.84 Å, where N had 2 C at 1.32 to 1.35 Å, and lies 0.3 Å off the site.", "By these energies the crystal can't form from H₂ and N₂ at 1000 K and 1 bar (−0.71 eV for H and −1.03 eV for N), so, of the growths that its competing phases allow, the one that needs the least of those gases is taken, whether or not it is the best. These energies put the crystal 285 meV per atom above its competing phases of other formulas, so it is taken as level with them, which narrows the chemical potentials' range or fixes them.", "With the Fermi level at the valence-band top, the formation energy is 5.41 eV at a charge of +3. By these runs that charge is never stable, and in a larger cell the defect may not keep it.", "No growth is in equilibrium with so unstable a crystal. Its own atoms' chemical potentials are on average 0.28 eV higher than those that are used, and one element's may be many times that, which would shift the formation energies, but not the levels. The supercell's shape and volume were held, and the strain around this Si reaches its images, so the formation energies may be too high or too low.", "At a charge of +2, where it isn't stable, the last carriers may be the band's own, which only so small a cell holds near the defect. The size correction reaches 1.5 eV, so the energy at a charge of +2 is less sure. Only the nearest neighbours are listed, so longer bonds may be left out. HSE06 often makes so wide a gap too narrow, by a few tenths of an eV or, in the widest, by over 2 eV, so levels may lie further from one edge or both than is given, and one just inside the true gap may be missed. The edges' error also passes into the formation energies of charged states, and of those with a shallow or localised carrier."]}, "run_times": {"this_property": ["Our DFT code, r²SCAN single point, 2 runs (68 atoms): 14 s (16 k-points) and 38 s (54 k-points) on 16 vCPUs (Intel Xeon).", "Our DFT code, r²SCAN single point with band energies, 3 runs (68 atoms): from 13 s (28 k-points, bands at 4 k-points) to 19 s (16 k-points, bands at 12 k-points) on 16 vCPUs, summing to 49 s.", "Our DFT code, HSE06 single point with band energies (68 atoms, 12 k-points, bands at 2 k-points): 5.1 min on 32 vCPUs (Intel Xeon).", "Our DFT code, r²SCAN DFPT Γ-point phonons, permittivity and Born charges with their ground state (68 atoms, 20 k-points, further k-points of its own for the field's response): 2.5 min on 16 vCPUs (AMD EPYC).", "pydefect, finite-size charge corrections, 25 runs: 2 to 6 s each on 4 vCPUs, summing to 91 s.", "Its runs, timed or not, include those on the perfect crystal, and any on an element, but not those behind its hull of competing phases."]}}